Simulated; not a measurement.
{"formula": "Eu2O3", "space_group": "C2/m", "property": "lattice thermal conductivity", "of": {"temperature_K": 300}, "method": {"name": "the phonons' Boltzmann equation with three-phonon, four-phonon and isotope scattering but none by electrons or spins, and wave-like tunnelling between branches, on forces from r²SCAN", "program": "The DFT code, phono3py 4.13 and FourPhonon 1.3, with our own scripts for the force constants", "known_error": "In our tests near 300 K, some in PBEsol, crystals that were too anharmonic for this method or had imaginary modes came out at 0.3 to 4 times the measured value."}, "notes": ["An element's sites are numbered in the order in which the structure lists them.", "The supercells' electrons are smeared by 0.2 eV, which weakens any anomaly that comes from the Fermi surface.", "Wavevectors q are in the reciprocal axes of the conventional cell.", "The remaining notes are on the crystal's structure and ground state.", "A real form can lie above another if it is made at high pressure or temperature. DFT can also misrank two forms, as r²SCAN puts rutile above anatase, and hcp Co above bcc.", "r²SCAN puts Eu's filled 4f levels too high, which narrows the gap of a compound of divalent Eu or closes it, and its volume can be 5% too small. It also binds trivalent Eu too weakly, by about 0.6 eV for each Eu atom beyond its usual error, in our test against measurement.", "Beside the open 4f shell of trivalent Ce, Eu or Yb, the gap in r²SCAN usually opens at the 4f levels, and was 4 to 8 times too narrow in our tests on five oxides.", "r²SCAN can choose the wrong magnetic order, or give one to a crystal that really has none."], "caution": "Some of these results are doubtful; see the notes after them.", "values": {"conductivity_W_per_m_K": null}, "structure": {"cell": {"a": 13.88, "b": 3.648, "c": 8.786, "beta": 99.49}, "sites": [["Eu", "4i", 0.1371, 0, 0.4911], ["Eu", "4i", 0.186, 0, 0.1356], ["Eu", "4i", 0.4656, 0, 0.1902], ["O", "2a", 0, 0, 0], ["O", "4i", 0.0256, 0, 0.6571], ["O", "4i", 0.2983, 0, 0.3696], ["O", "4i", 0.3251, 0, 0.0252], ["O", "4i", 0.3704, 0, 0.7107]], "relaxed_in": "r²SCAN", "starting_structure": "a calculated one from the Materials Project"}, "ground_state": {"method": "r²SCAN", "program": "dft", "energy_above_hull_meV_per_atom": 28, "magnetic_order": "ferromagnetic"}, "notes_on_the_results": {"notes": ["The conductivity isn't settled, since at 300 K the calculated widths of its phonons are on average 8.1% of their frequencies, and we trust this perturbation theory only up to 8%. The fitted force constants give no imaginary phonon.", "The solution itself came to 1.82 W/(m K), as a mean over directions. That and the figures below may be far off, and count as no values. In our tests, crystals that were too anharmonic mostly came out at 0.4 to 0.9 times their measured conductivities, but CuI at 4 times. The force constants were fitted to the forces in 92 randomly displaced supercells, without the long-range forces of Born charges, which need a gap.", "By direction, the solution came to 2.05 W/(m K) along a, 1.86 along b and 1.56 along c.", "The forces are those of the ferromagnetic state that was calculated, at 0 K. Heat that the spins carry is left out, and so is their scattering of phonons. That scattering would lower the lattice's part, above all where the spins are disordered. In r²SCAN the crystal has no gap, or one of under 0.1 eV. Heat that electrons carry, which is most of a good metal's, is left out, and so is their scattering of phonons. In our test, InAs, InSb and black phosphorus, whose calculated gaps are under 0.1 eV, came within 13% of their measured conductivities. Cu, TiC and θ-TaN came within 15% of the lattice's part in published calculations that have that scattering, but W was 4 times as high. Al was about 2 to 3.5 times as high as published even without it. TiN, HfN, TaC and NbC, which were checked for their high values, were 4 to 9 times as high as published lattice parts.", "The heat capacity is 2.44 MJ/(m³ K). In displacements as large as classical thermal motion's, the cubic forces are 16% of the harmonic ones. The strongest bonds set that figure, which says little of a loosely held atom. Over all the modes, most of which carry little heat, the phonons' widths are on average 8.1% of their frequencies. Four-phonon collisions make 19% of the scattering of those that carry the heat.", "Half of the heat is carried by phonons below 54 cm⁻¹, and nine tenths below 184, in a spectrum that reaches 510. Half is carried by free paths of over 8.8 nm, in modes that hold 0.80% of the heat capacity. Half is carried by phonons that are faster than 2.4 km/s, and half by those that live longer than 3.4 ps. These medians follow whichever modes still carry the heat, so more scattering can raise them.", "By frequency, in steps of 50 cm⁻¹ from zero, the shares of the heat are 47, 23, 15, 6, 1, 1, 1 and 3%, with 3% above 400. By branch, counted from the lowest at each wavevector, the first 6 carry 12, 34, 10, 5, 2 and 3%, and the other 39 together 32%.", "These are the 8 modes with the largest shares of the heat on this mesh of 450 wavevectors, each with its number of equivalent wavevectors, its frequency, speed and lifetime, and their joint share: branch 2 at q = (1/3, 0, 0), ×2, 26 cm⁻¹, 3.2 km/s, 66 ps, 8.2%; branch 2 at q = (1/3, 1/15, −1/5), ×4, 38 cm⁻¹, 3.2 km/s, 22 ps, 4.2%; branch 2 at q = (0, 1/15, 0), ×2, 19 cm⁻¹, 3.0 km/s, 40 ps, 3.2%; branch 2 at q = (0, 0, 1/5), ×2, 20 cm⁻¹, 2.7 km/s, 30 ps, 2.6%; branch 3 at q = (0, 0, 1/5), ×2, 42 cm⁻¹, 5.2 km/s, 7.5 ps, 2.4%; branch 1 at q = (1/3, 0, 0), ×2, 20 cm⁻¹, 2.4 km/s, 27 ps, 1.9%; branch 2 at q = (1/3, 1/15, 0), ×4, 24 cm⁻¹, 2.5 km/s, 14 ps, 1.6%; branch 3 at q = (0, 1/15, 1/5), ×4, 48 cm⁻¹, 4.8 km/s, 3.8 ps, 1.6%. The modes nearest Γ also stand for the longer waves that the mesh misses, so their shares, and those of the lowest frequencies, depend on the mesh. The four-phonon rates are sampled at random, so the lifetime and share of a mode that is scattered mostly that way can be far off.", "It would be 36% higher without four-phonon scattering, the same with one isotope of each element, and 1% higher by relaxation times. Tunnelling between modes gives 24% of it, or 0.44 W/(m K), which is left out of the shares of the heat above. Our own correction for the longest sound waves, which phono3py's mesh samples poorly, gives 12% of the conductivity. In grains of 100 nm, whose walls scatter every phonon, it is 1.53 W/(m K), or 84% as much. That includes 0.44 W/(m K) of tunnelling, which was calculated again with the walls' scattering added to the modes' widths. Of the heat in those grains, tunnelling aside, half is carried below 71 cm⁻¹ and nine tenths below 269, and the lowest three branches carry 47%. With tunnelling, the conductivity within such a grain is 1.58 W/(m K) along a, 1.68 along b and 1.34 along c. Tunnelling isn't calculated again for the mean values without four-phonon scattering and with one isotope of each element, but is held at 0.44 W/(m K).", "By the fitted force constants, the lowest optical mode at Γ is 62 cm⁻¹, with 71% of its kinetic energy on Eu (47% on Eu3 and 19% on Eu1) and 29% on O (23% on O3); and the lowest mode of the waves that double the cell, at q = (1/2, 1/2, 1/2), is 36 cm⁻¹, with 82% of its kinetic energy on Eu (73% on Eu3) and 18% on O (14% on O3). Under 40 cm⁻¹ the fit can be off by tens of cm⁻¹, and can hide a weak instability. A mode can be low because its atoms are heavy, so these shares needn't show which atom is held most loosely.", "At 300 K its phonons are strongly damped. Heat then also shifts their frequencies, which is left out, and can change the value by a third or more.", "A separate calculation of its harmonic spectrum, by frozen waves, found no imaginary mode at its own wavevectors.", "The remaining notes are on the crystal's structure and ground state.", "The crystal lies 28 meV per atom above another structure of this formula, a measured one (COD 2300536) in space group Ia-3.", "Its Eu has a moment of about 6 μB, which marks it as trivalent, or nearly so. The real trivalent ion has no moment in its ground state, since its orbital moment, which is left out here, cancels its spin. r²SCAN also puts its one empty majority-spin 4f level at or just above the Fermi level, which closes any real gap or makes it far too narrow."]}, "run_times": {"this_property": ["Drawing of randomly displaced supercells: 2 s on 4 vCPUs (AMD EPYC).", "r²SCAN single point, 96 runs (spin-polarised): from 36 s (45 atoms, 3×3×3 k-mesh) to 8.3 min (75 atoms, 40 k-points) on 16 vCPUs, summing to 5.1 h.", "phono3py and FourPhonon, phonon Boltzmann transport with three-phonon scattering and randomly sampled four-phonon processes, after a fit of force constants to given forces (15 atoms, 450 three-phonon q-points): 4.1 min on 16 vCPUs (AMD EPYC).", "Together these used 82 vCPU-hours."]}}